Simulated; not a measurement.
{"formula": "Li5PuO5", "space_group": "C2/m", "property": "relaxed structure and formation energy", "method": {"name": "r²SCAN", "program": "dft", "known_error": "On compounds of Pa to Cm in our tests, with or without rVV10, it missed over 50 measured formation enthalpies by 0.07 to 0.08 eV per atom and 147 volumes by 2.2% on average."}, "notes": ["A learned potential took the relaxation's first steps, and DFT finished it. No distortion of lower symmetry was looked for, except any that an order of spins or orbitals brings, so the crystal may be unstable against one.", "The values with spin–orbit coupling rest on a further run, with no atom moved and the spins started along c. All the others leave it out. With Pa to Cm we haven't tested the coupling's effect on the formation energy against measurement, and it can differ much between functionals and between programs.", "The hull is built from a list of measured and predicted phases of these elements, in the same method. Most of those were relaxed by a learned potential and then loosely by DFT, which in a few left the potential's cell as it was.", "In our tests the cohesive energies of Th to Cm missed by up to 1 eV per atom.", "The density takes Pu's mass number as 244.", "A label such as Li1 counts that element's sites, in the structure's order.", "The formation energy is relative to bcc Li, distorted δ-Pu (not its usual form, antiferromagnetic in r²SCAN, unlike the real metal) and O₂ molecules.", "Our list of phases has no other structure of this formula, so none was compared.", "A partly filled 5f shell has several states in r²SCAN, and a calculation can end in one that is up to 0.1 eV per atom above the lowest, with another gap and another ranking of the magnetic orders.", "The moments on plutonium are the spins alone, without the orbital moment, which opposes the spin and is usually as large or larger. The real moments on plutonium, and their order, may be quite different, or they may vanish.", "Plutonium has no stable isotope, so this crystal is radioactive.", "Its gap is called direct or indirect in the zone of the magnetic cell, which is twice as large as the crystal's primitive cell and folds its bands. r²SCAN puts the filled 5f levels of plutonium too high and the empty ones too low, so the real gap may be much wider than r²SCAN's, as it was by 1.5 to 2 eV in our tests of three dioxides.", "r²SCAN can choose the wrong magnetic order, or give one to a crystal that really has none."], "structure": {"cell": {"a": 9.888, "b": 4.33, "c": 6, "beta": 111.04}, "sites": [["Li", "2a", 0, 0, 0], ["Li", "4i", 0.287, 0, 0.1601], ["Li", "4i", 0.3138, 0, 0.6376], ["Pu", "2c", 0, 0, 0.5], ["O", "2d", 0, 0.5, 0.5], ["O", "4i", 0.149, 0, 0.3185], ["O", "4i", 0.1709, 0, 0.824]], "relaxed_in": "r²SCAN", "before_relaxation": {"source": "a calculated one from the Alexandria database", "space_group": "C2/m", "cell": {"a": 10.048, "b": 4.317, "c": 6.058, "beta": 110.71}, "sites": [["Li", "2a", 0, 0, 0], ["Li", "4i", 0.2881, 0, 0.1608], ["Li", "4i", 0.3127, 0, 0.637], ["Pu", "2c", 0, 0, 0.5], ["O", "2d", 0, 0.5, 0.5], ["O", "4i", 0.148, 0, 0.319], ["O", "4i", 0.168, 0, 0.8227]]}}, "values": {"formation_energy_eV_per_atom": -2.405, "energy_above_hull_meV_per_atom": 17, "cohesive_energy_eV_per_atom": 4.71, "band_gap_eV": 1.29, "gap_is_direct": true, "least_direct_gap_eV": 1.29, "density_g_per_cm3": 4.97, "volume_Å3_per_atom": 10.9, "magnetic_order": "antiferromagnetic", "kind_of_order_is_decided_in_this_method": true, "net_moment_μB_per_formula_unit": 0.0, "formation_energy_with_spin_orbit_eV_per_atom": -2.438, "band_gap_with_spin_orbit_eV": 1.24, "dimensions_of_bonding": 3, "is_polar": false, "nearest_neighbours_Å": {"Li–O": 1.92, "Pu–O": 2.07}, "neighbours": {"Li1": "4 O (2 at 1.95 and 2 at 2.29 Å, the nearest two 180° apart) [LiO₄ square, uneven bonds]", "Li2": "5 O (2 at 1.92 to 1.93 and 3 at 2.20 to 2.35 Å, the nearest two 105° apart) [LiO₅ square pyramid]", "Li3": "5 O at 2.02 to 2.27 Å [LiO₅ square pyramid]", "Pu": "6 O (2 at 2.07, 2 at 2.12 and 2 at 2.16 Å) [PuO₆ octahedron]", "O1": "2 Pu at 2.16 Å and 4 Li (2 at 2.27 and 2 at 2.35 Å)", "O2": "5 Li at 1.92 to 2.20 Å and 1 Pu at 2.12 Å", "O3": "5 Li at 1.93 to 2.29 Å and 1 Pu at 2.07 Å"}, "shortest_distances_of_other_pairs_Å": {"Li–Li": 2.65, "Li–Pu": 2.91}, "lowest_mixture_of_other_formulas": [{"formula": "Li3PuO4", "space_group": "I4/mmm", "share_of_atoms": 0.727, "formation_energy_eV_per_atom": -2.588, "structure_is_by_analogy": true}, {"formula": "Li2O", "space_group": "Fm-3m", "share_of_atoms": 0.273, "formation_energy_eV_per_atom": -1.982, "structure_is_from": "the Materials Project"}], "energy_above_that_mixture_meV_per_atom": 17}, "notes_on_the_results": {"notes": ["Through its 4 O, Li1 shares edges with 2 Li and 2 Pu, and corners with 12 Li (Li–O–Li 98 to 176°). Through its 5 O, Li2 shares edges with 6 Li and 2 Pu, and corners with 7 Li (Li–O–Li 98 to 180°) and 2 Pu. Through its 5 O, Li3 shares edges with 5 Li and 3 Pu, and corners with 9 Li (Li–O–Li 99 to 180°). Through its 6 O, Pu shares edges with 12 Li, and corners with 4 Li and 2 Pu (Pu–O–Pu 180°).", "The relaxed crystal is itself among the listed phases, one from Alexandria."]}, "run_times": {"relaxation_and_ground_state": ["The learned potential PET-OMat, first guess at the structure, which DFT may not use (11 atoms): 9 s on 4 vCPUs (AMD EPYC).", "r²SCAN single point, 9 runs: from 8 s (11 atoms, 72 k-points, light settings) to 31 s (11 atoms, 100 k-points, spin-polarised, light settings) on 4 vCPUs (AMD EPYC), summing to 3.3 min.", "r²SCAN single point, 10 runs (spin-polarised): from 12 s (22 atoms, 50 k-points, light settings) to 2.5 min (22 atoms, 168 k-points) on 16 vCPUs (AMD EPYC), summing to 7.1 min.", "r²SCAN relaxation (11 atoms, 72 k-points, spin-polarised, 9 steps): 38 s on 16 vCPUs (AMD EPYC).", "r²SCAN single point with band energies, 4 runs (22 atoms, spin-polarised): from 43 s (32 k-points, bands at 12 k-points) to 2.1 min (168 k-points, bands at 30 k-points) on 16 vCPUs (AMD EPYC), summing to 6.5 min.", "r²SCAN+SOC single point with band energies (22 atoms, 32 k-points, bands at 12 k-points): 2.1 min on 16 vCPUs (AMD EPYC).", "Together these used 4.6 vCPU-hours."]}}